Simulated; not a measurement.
{"formula": "NbW2Se2S4", "space_group": "R3m", "property": "relaxed structure and formation energy", "method": {"name": "r²SCAN+rVV10", "program": "our DFT code", "known_error": "On layered crystals in our tests, it missed measured formation enthalpies by 0.08 eV per atom and volumes by 1.9% on average. Its competing phases and elements may have used any of our builds. Put on one zero, their energies agreed within 0.13 meV per atom in nine of ten, but about one magnetic run in fifty ended in another state."}, "notes": ["A learned potential took the relaxation's first steps, and DFT finished it. No distortion of lower symmetry was looked for, except any that an order of spins or orbitals brings, so the crystal may be unstable against one.", "The values with spin–orbit coupling rest on a further run, with no atom moved and the spins started along c. All the others leave it out. In our tests on six compounds, our DFT code and VASP differed by 0.01 eV per atom on average in the coupling's effect on the formation energy.", "The hull is built from a list of measured and predicted phases of these elements, in the same method. Most of those were relaxed by a learned potential and then loosely by DFT, which in a few left the potential's cell as it was.", "In our tests the cohesive energies of 22 transition metals missed by 0.4 eV per atom on average, and a compound carries its elements' errors in proportion.", "A label such as W1 counts that element's sites, in the structure's order.", "The formation energy is relative to bcc Nb, bcc W, trigonal Se and orthorhombic S₈.", "Our list of phases has no other structure of this formula, so none was compared."], "caution": "Some of these results are doubtful; see the notes after them.", "values": {"formation_energy_eV_per_atom": -0.892, "energy_above_hull_meV_per_atom": 56, "cohesive_energy_eV_per_atom": 5.48, "band_gap_eV": 0.0, "states_at_fermi_level_per_eV_per_atom": 0.06, "unenhanced_sommerfeld_coefficient_mJ_per_K2_per_mol_of_atoms": 0.13, "density_g_per_cm3": 7.11, "volume_Å3_per_atom": 19.39, "magnetic_order": "antiferromagnetic", "kind_of_order_is_decided_in_this_method": true, "net_moment_μB_per_formula_unit": 0.0, "formation_energy_with_spin_orbit_eV_per_atom": -0.871, "band_gap_with_spin_orbit_eV": 0.0, "states_at_fermi_level_with_spin_orbit_per_eV_per_atom": 0.34, "dimensions_of_bonding": 2, "is_polar": true, "nearest_neighbours_Å": {"W–S": 2.43, "Nb–Se": 2.56}, "neighbours": {"Nb": "6 Se at 2.56 Å and 6 Nb at 3.26 Å [NbSe₆ trigonal prism]", "W1 and W2": "6 S at 2.43 Å and 6 W at 3.26 Å [WS₆ trigonal prism]", "Se1 and Se2": "3 Nb at 2.56 Å", "S1, S2, S3 and S4": "3 W at 2.43 Å"}, "lowest_mixture_of_other_formulas": [{"formula": "WS2", "space_group": "P6_3/mmc", "share_of_atoms": 0.667, "formation_energy_eV_per_atom": -0.916, "structure_is_from": "the Materials Project"}, {"formula": "NbSe2", "space_group": "P6_3/mmc", "share_of_atoms": 0.333, "formation_energy_eV_per_atom": -1.009, "structure_is_from": "the Materials Project"}], "energy_above_that_mixture_meV_per_atom": 56}, "structure": {"cell": {"a": 3.26, "c": 56.889}, "sites": [["Nb", "3a", 0, 0, 0], ["W", "3a", 0, 0, 0.2205], ["W", "3a", 0, 0, 0.7787], ["Se", "3a", 0, 0, 0.3027], ["Se", "3a", 0, 0, 0.3639], ["S", "3a", 0, 0, 0.0851], ["S", "3a", 0, 0, 0.139], ["S", "3a", 0, 0, 0.8602], ["S", "3a", 0, 0, 0.9141]], "relaxed_in": "r²SCAN+rVV10", "before_relaxation": {"source": "a calculated one from the Alexandria database", "space_group": "P3m1", "cell": {"a": 3.273, "c": 21.541}, "sites": [["Nb", "1a", 0, 0, 0], ["W", "1a", 0, 0, 0.3521], ["W", "1b", "1/3", "2/3", 0.6744], ["Se", "1b", "1/3", "2/3", 0.0821], ["Se", "1b", "1/3", "2/3", 0.918], ["S", "1a", 0, 0, 0.6027], ["S", "1a", 0, 0, 0.746], ["S", "1b", "1/3", "2/3", 0.2804], ["S", "1b", "1/3", "2/3", 0.4238]]}}, "notes_on_the_results": {"notes": ["The states at the Fermi level are averaged over about 0.1 eV. Its bands overlap so little that this average may be what gives it most of them, so they and the Sommerfeld coefficient are only rough.", "The crystal's relaxation began in space group P3m1 with 9 atoms in the primitive cell, and didn't keep that symmetry.", "Through its 6 Se, Nb shares edges with 6 Nb. Through its 6 S, each W shares edges with 6 W.", "The strongest bonds, judged by their lengths, form layers, and the shortest contact between those is Se–S at 3.63 Å.", "DFT often gives a metal weak moments that the real one lacks, so this one's may not be real.", "Against the structure on which the magnetic orders were first compared, the lowest one's relaxation strains the crystal by up to 5.2% and shifts atoms by up to 0.80 Å.", "It has no gap, as the valence and conduction bands overlap, by at least 0.08 eV.", "With spin–orbit coupling it has no gap, as the valence and conduction bands overlap by at least 0.04 eV. Without it there is none, as they overlap by at least 0.08 eV. The two overlaps come from different k-points, so a change in them needn't all be the coupling's.", "Its bands, in r²SCAN+rVV10, touch or overlap only slightly, and that functional can close a real gap.", "The moments vanish in a run with spin–orbit coupling, so the magnetic order that is given may exist only without it."]}, "run_times": {"relaxation_and_ground_state": ["The learned potential PET-MAD, first guess at the structure, which DFT may not use (9 atoms): 13 s on 4 vCPUs (Intel Xeon).", "Our DFT code, r²SCAN+rVV10 single point, 10 runs (9 atoms): from 11 s (225 k-points, light settings) to 22 s (242 k-points, spin-polarised, light settings) on 4 vCPUs (AMD EPYC), summing to 2.9 min.", "Our DFT code, r²SCAN+rVV10 single point, 13 runs (spin-polarised): from 11 s (9 atoms, 288 k-points, light settings) to 99 s (36 atoms, 72 k-points, light settings) on 16 vCPUs (AMD EPYC), summing to 7.7 min.", "Our DFT code, r²SCAN+rVV10 relaxation, 16 runs (spin-polarised): from 15 s (9 atoms, 450 k-points, 2 steps) to 4.8 min (36 atoms, 60 k-points, 10 steps) on 16 vCPUs (AMD EPYC), summing to 29 min.", "Our DFT code, r²SCAN+rVV10 single point with band energies, 3 runs (36 atoms, 144 k-points, spin-polarised): from 91 s (bands at 15 k-points) to 3.9 min (bands at 125 k-points) on 16 vCPUs (AMD EPYC), summing to 7.4 min.", "Our DFT code, r²SCAN+rVV10 single point with density of states (36 atoms, 30 k-points, 240-point k-mesh for the density of states, spin-polarised): 3.5 min on 16 vCPUs (AMD EPYC).", "Our DFT code, r²SCAN+rVV10+SOC single point with density of states, 2 runs (36 atoms, 30 k-points, 240-point k-mesh for the density of states): 53 to 62 min each on 16 vCPUs (AMD EPYC).", "Our DFT code, r²SCAN+rVV10+SOC single point with band energies (36 atoms, 30 k-points, bands at 15 k-points): 2.1 min on 16 vCPUs (AMD EPYC).", "Together these used 44 vCPU-hours."]}}